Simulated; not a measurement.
{"conductor": "Mo2N (fcc metal with ordered N in half of its octahedral holes)", "space_group": "I4_1/amd (141)", "shape": "a free-standing wire along [100]", "atoms_in_the_bare_cut's_repeat": "Mo4N2", "nominal_diameter_nm_at_r²SCAN's_lattice": 0.46, "series": ["The wires of Mo2N (fcc metal with ordered N in half of its octahedral holes) along [100]"], "about": "The ballistic conductance counts the channels that are open along the current, with the atoms at rest. It's the most that this perfect periodic structure could pass, with ideal contacts, and isn't a resistivity: a real line conducts far less once it's longer than a mean free path, and roughness can scatter its surface's states most.", "method": "Plane-wave PAW DFT in VASP, in r²SCAN, PBEsol, RPBE and PBEsol+SOC, at 450 eV, with the datasets N and Mo_pv, about 11 Å of vacuum and no dipole correction. The structure is r²SCAN's, and in PBEsol and RPBE it's scaled evenly to that method's own bulk volume, without being relaxed again. PBEsol+SOC adds spin–orbit coupling to PBEsol's converged potential from a run with no spin, without further self-consistency. The self-consistent run, which gives the work function, has a Gaussian smearing of 0.06 eV, and k-points that span 60 Å or more. In its fixed potential we took the bands and their slopes at 70 k-points in r²SCAN, on a mesh that is 6 times as fine near the Fermi level. Our own script then continued each level linearly across its cell of that mesh, found the chemical potential at 300 K, and averaged the number of open channels over the electrons' energies. The bulk's values are calculated likewise, along the same direction. The nominal diameter and cross-section are those of a cylinder that holds the conductor's atoms at the bulk's mean volume for an atom. The excess energy is at 0 K, over as much of the bulk crystal as its atoms make. 1 fΩ m² is 10⁻¹⁵ Ω m², and one quantum is 77.5 µS.", "structure_found_by": "Of the round cuts of about this diameter through the crystal, we took the one that breaks the fewest bonds for its girth and keeps near the formula, by a count of bonds and not by DFT. It keeps r²SCAN's bulk lattice along its axis, in the shortest repeat. PBEsol relaxed all its atoms, both as cut and from a shaken start with no symmetry. The shaken one ended no lower, to within 4 meV, so r²SCAN then relaxed the other. Longer repeats and other packings weren't searched, so it needn't be the lowest form, and a real wire might reconstruct or break up. r²SCAN's relaxation has 0.1 eV of smearing, and k-points that span 80 Å or more. With those it also tried a start with parallel moments and one with mixed signs. No moment of 0.1 μB stayed that lowers the cell by 3 meV. r²SCAN's final run at that structure had no spin and a conductance along [100] of 0.713 per fΩ m². Another start ended 19 meV lower, with a largest moment of 0.08 μB and a conductance along [100] of 1.03 per fΩ m². On k-points that span 150 Å, a new start gained 17.6 meV at best. We then relaxed it once more, from that other start, with those k-points and the final run's smearing, and with each stage taking the last one's density. It then lay 19 meV below the first of those two states. The results are all at this last structure, where the other methods have no spin, unless a start from r²SCAN's moments, scaled up, ended over 3 meV lower, and a gain of under 30 meV held on denser k-points (PBEsol+SOC had no such start). Another magnetic order may be lower still.", "tests": "Our sums gave free electrons' exact conductance within 1% in one, two and three dimensions, but they can miscount at a node or a small gap, usually upwards, unless the mesh there is very fine. Several metals' bulk conductances are within about 1% of those that a second code, our DFT code, gave by another method, and CoSi's and CuAl2's within 3%. A finer mesh moved most tested bulks' by at most about 1%. In six wires, of Cu, Ru, Mo, NiAl, CoSi and NbAs, a cutoff of 600 eV, 5 Å more vacuum or denser k-points in the self-consistent run moved r²SCAN's conductance by at most 1.3%, its excess energy by 0.2% and its work function by 0.09 eV (2%). Two other settings matter more. ", "lab_check": "The conductance hasn't been checked against measurements. The work functions missed our check, on 24 clean faces of ten elements, in films of 1.5 nm or more, against Derry, Kern and Worth's recommended values (as arXiv:1902.07811 quotes them). On average r²SCAN's were 0.28 eV (5.9%) off, PBEsol's 0.20 eV (4.2%) and RPBE's 0.41 eV (8.7%), mostly too low, where our mark was 5%. Their changes between faces were 38 to 43% off, against a mark of 35%, though about 89% had the right sign.", "doubts": ["Some of these results are doubtful; see the notes after them."], "results": {"r²SCAN": {"ballistic_conductance_along": {"[100]": {"in_quanta_of_2e2_over_h": 2.31, "per_area_of_the_cross_section_per_fOhm_m2": 1.06, "the_bulk's_per_fOhm_m2": 0.922, "over_the_bulk's": 1.15, "quanta_with_the_chemical_potential_shifted_by_eV": {"-0.2": 2.21, "-0.1": 2.48, "+0.1": 1.61, "+0.2": 1.87}, "percent_in_the_up_spin": 43, "conductivity_over_the_bulk's_if_all_states_had_one_lifetime": 1.57}}, "density_of_states_at_the_chemical_potential_per_eV_and_atom_of_the_conductor": 0.5, "the_bulk's_density_of_states": 0.662, "work_function_eV": 3.44, "excess_energy_eV_per_atom": 1.531, "excess_energy_per_nominal_surface_J_m2": 2.38, "moments_in_the_atoms'_spheres_muB": {"least": -0.01, "most": 0.09, "sum": 0.16}}, "PBEsol": {"lengths_scaled_by": 0.9936, "ballistic_conductance_along": {"[100]": {"in_quanta_of_2e2_over_h": 2.18, "per_area_of_the_cross_section_per_fOhm_m2": 1.02, "the_bulk's_per_fOhm_m2": 0.954, "over_the_bulk's": 1.06, "quanta_with_the_chemical_potential_shifted_by_eV": {"-0.2": 2.96, "-0.1": 2.78, "+0.1": 1.98, "+0.2": 2.0}, "percent_in_the_up_spin": 46, "conductivity_over_the_bulk's_if_all_states_had_one_lifetime": 1.23}}, "density_of_states_at_the_chemical_potential_per_eV_and_atom_of_the_conductor": 0.767, "the_bulk's_density_of_states": 0.718, "work_function_eV": 3.59, "excess_energy_eV_per_atom": 1.639, "excess_energy_per_nominal_surface_J_m2": 2.58, "moments_in_the_atoms'_spheres_muB": {"least": -0.01, "most": 0.06, "sum": 0.2}, "another_state_of_the_spins": {"from": "a run with no spin, so the values above are from larger starting moments", "the_cell's_energy_over_the_state_above_eV": 0.004, "moments_muB": "none", "check": "With k-points that span 150 Å, starting from larger moments lowered the cell by 5.01 meV at best, perhaps in another state. That is over 3 meV, so the lower state is taken.", "conductance_per_area_per_fOhm_m2": {"[100]": 1.03}}}, "RPBE": {"lengths_scaled_by": 1.0072, "ballistic_conductance_along": {"[100]": {"in_quanta_of_2e2_over_h": 2.12, "per_area_of_the_cross_section_per_fOhm_m2": 0.959, "the_bulk's_per_fOhm_m2": 0.923, "over_the_bulk's": 1.04, "quanta_with_the_chemical_potential_shifted_by_eV": {"-0.2": 2.91, "-0.1": 2.51, "+0.1": 1.85, "+0.2": 2.02}, "percent_in_the_up_spin": 47, "conductivity_over_the_bulk's_if_all_states_had_one_lifetime": 1.31}}, "density_of_states_at_the_chemical_potential_per_eV_and_atom_of_the_conductor": 0.668, "the_bulk's_density_of_states": 0.756, "work_function_eV": 3.38, "excess_energy_eV_per_atom": 1.262, "excess_energy_per_nominal_surface_J_m2": 1.93, "moments_in_the_atoms'_spheres_muB": {"least": -0.01, "most": 0.07, "sum": 0.2}, "another_state_of_the_spins": {"from": "a run with no spin, so the values above are from larger starting moments", "the_cell's_energy_over_the_state_above_eV": 0.006, "moments_muB": "none", "check": "With k-points that span 150 Å, starting from larger moments lowered the cell by 5.96 meV at best, perhaps in another state. That is over 3 meV, so the lower state is taken.", "conductance_per_area_per_fOhm_m2": {"[100]": 0.852}}}, "PBEsol+SOC": {"lengths_scaled_by": 0.9936, "ballistic_conductance_along": {"[100]": {"in_quanta_of_2e2_over_h": 2.34, "per_area_of_the_cross_section_per_fOhm_m2": 1.09, "the_bulk's_per_fOhm_m2": 0.941, "over_the_bulk's": 1.16, "quanta_with_the_chemical_potential_shifted_by_eV": {"-0.2": 2.93, "-0.1": 2.77, "+0.1": 2.02, "+0.2": 2.0}, "conductivity_over_the_bulk's_if_all_states_had_one_lifetime": 1.21}}, "density_of_states_at_the_chemical_potential_per_eV_and_atom_of_the_conductor": 1.23, "the_bulk's_density_of_states": 0.723}}, "agreement_on_the_conductance_per_area": {"[100]": {"range_across_methods_as_percent_of_their_mean": 13, "it_is": "above the bulk's in every method"}}, "inside_the_wire": {"about": "In r²SCAN. The shares of the conductance along [100] weigh each state by its projections on the atoms' spheres, which favour d orbitals.", "a_bond_joins_atoms_of_the_ideal_cut_within_A": 2.51, "percent_of_the_bulk's_bonds_lost": 33, "mean_change_in_a_bond's_length_percent": -0.5, "widest_distance_across_between_nuclei_A": 2.8, "percent_of_atoms_that_lost_a_bond": 67, "percent_of_the_conductance_on_those": 44}, "structure_in_r²SCAN": {"repeat_A": [[4.2553, 0.0, 0.0]], "currents'_directions": {"[100]": [1.0, 0.0, 0.0]}, "atoms_A": [["N", 2.128, 4.323, 5.014], ["Mo", 0.0, 4.095, 5.338], ["Mo", 2.128, 2.307, 5.485], ["N", 0.0, 4.323, 7.37], ["Mo", 2.128, 4.095, 7.047], ["Mo", 0.0, 2.307, 6.899]]}, "notes_on_the_results": {"doubts": ["It has moments in r²SCAN, unlike the bulk in these runs. r²SCAN tends to overestimate a metal's moments, so they may be too large or spurious.", "In r²SCAN two starts ended in different states of the spins, and this is the lowest that we found.", "PBEsol's state has some spin, which PBEsol+SOC leaves out, so their difference needn't have the size, or even the sign, of spin–orbit coupling's own effect.", "In PBEsol and RPBE two starts ended in different states of the spins. "]}, "run_times": ["r²SCAN relaxation of a bulk crystal, in VASP, 2 runs (6 atoms): 100 to 253 s each on 16 vCPUs (AMD EPYC).", "r²SCAN bands of a bulk crystal, in VASP (6 atoms): 854 s on 32 vCPUs (AMD EPYC).", "PBEsol relaxation of a bulk crystal, in VASP, 2 runs (6 atoms): 68 to 248 s each on 16 vCPUs (AMD EPYC).", "PBEsol bands of a bulk crystal, in VASP (6 atoms): 453 s on 32 vCPUs (AMD EPYC).", "RPBE relaxation of a bulk crystal, in VASP, 2 runs (6 atoms): 70 to 256 s each on 16 vCPUs (AMD EPYC).", "RPBE bands of a bulk crystal, in VASP (6 atoms): 467 s on 32 vCPUs (AMD EPYC).", "PBEsol bands with spin–orbit coupling of a bulk crystal, in VASP (6 atoms): 1,297 s on 32 vCPUs (AMD EPYC).", "PBEsol relaxation of a wire, in VASP, 2 runs (6 atoms): 58 to 88 s each on 16 vCPUs (AMD EPYC, Intel Xeon).", "r²SCAN relaxation of a wire, in VASP (6 atoms): 147 s on 16 vCPUs (Intel Xeon).", "r²SCAN single point of a wire, in VASP, 8 runs (6 atoms): 84 to 695 s each on 16 vCPUs (AMD EPYC, Intel Xeon).", "r²SCAN bands of a wire, in VASP, 2 runs (6 atoms): 749 to 2,057 s each on 16 vCPUs (AMD EPYC, Intel Xeon).", "r²SCAN single point of a bulk crystal, in VASP (6 atoms): 336 s on 16 vCPUs (Intel Xeon).", "PBEsol bands of a wire, in VASP, 3 runs (6 atoms): 210 to 358 s each on 16 vCPUs (AMD EPYC, Intel Xeon).", "PBEsol single point of a bulk crystal, in VASP (6 atoms): 181 s on 16 vCPUs (Intel Xeon).", "RPBE bands of a wire, in VASP, 3 runs (6 atoms): 167 to 370 s each on 16 vCPUs (AMD EPYC, Intel Xeon).", "RPBE single point of a bulk crystal, in VASP (6 atoms): 168 s on 16 vCPUs (Intel Xeon).", "PBEsol bands with spin–orbit coupling of a wire, in VASP, 2 runs (6 atoms): 466 to 638 s each on 16 vCPUs (AMD EPYC).", "r²SCAN relaxation and then bands of a wire, in VASP (6 atoms): 2,414 s on 16 vCPUs (Intel Xeon).", "PBEsol single point of a wire, in VASP, 4 runs (6 atoms): 48 to 150 s each on 16 vCPUs (AMD EPYC, Intel Xeon).", "RPBE single point of a wire, in VASP, 4 runs (6 atoms): 61 to 158 s each on 16 vCPUs (AMD EPYC, Intel Xeon)."]}